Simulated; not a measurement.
{"formula": "Sr2CuIn3", "space_group": "Cm", "property": "relaxed structure and formation energy", "method": {"name": "r²SCAN", "program": "dft", "known_error": "On alloys and other crystals with few anions or none in our tests, it missed measured formation enthalpies by 0.05 eV per atom and volumes by 1.5% on average. Its competing phases and elements may have used any of our builds. Put on one zero, their energies agreed within 0.13 meV per atom in nine of ten, but about one magnetic run in fifty ended in another state."}, "notes": ["A learned potential took the relaxation's first steps, and DFT finished it. No distortion of lower symmetry was looked for, except any that an order of spins or orbitals brings, so the crystal may be unstable against one.", "The hull is built from a list of measured and predicted phases of these elements, in the same method. Most of those were relaxed by a learned potential and then loosely by DFT, which in a few left the potential's cell as it was.", "In our tests the cohesive energies of 22 transition metals missed by 0.4 eV per atom on average, and a compound carries its elements' errors in proportion.", "The states at the Fermi level are averaged over about 0.1 eV.", "A label such as Sr1 counts that element's sites, in the structure's order.", "The formation energy is relative to fcc Sr (ferromagnetic in r²SCAN, unlike the real metal; the moments lower that metal by about 8 meV per Sr atom), fcc Cu and tetragonal In.", "Our list of phases has no other structure of this formula, so none was compared."], "values": {"formation_energy_eV_per_atom": -0.45, "energy_above_hull_meV_per_atom": 50, "cohesive_energy_eV_per_atom": 2.9, "band_gap_eV": 0.0, "states_at_fermi_level_per_eV_per_atom": 0.6, "unenhanced_sommerfeld_coefficient_mJ_per_K2_per_mol_of_atoms": 1.41, "density_g_per_cm3": 5.88, "volume_Å3_per_atom": 27.47, "magnetic_order": "none", "dimensions_of_bonding": 3, "is_polar": true, "nearest_neighbours_Å": {"Cu–In": 2.75, "Sr–In": 3.34}, "neighbours": {"Sr1": "9 In at 3.34 to 3.65 Å, 3 Cu (1 at 3.59 and 2 at 3.65 Å) and 4 Sr (1 at 4.05, 1 at 4.09 and 2 at 4.19 Å)", "Sr2": "9 In at 3.36 to 3.88 Å, 3 Cu (2 at 3.39 and 1 at 3.42 Å) and 4 Sr (1 at 4.05, 1 at 4.09 and 2 at 4.19 Å)", "Cu": "4 In (2 at 2.75, 1 at 2.78 and 1 at 2.88 Å) and 6 Sr at 3.39 to 3.65 Å", "In1": "1 Cu at 2.88 Å, 3 In (2 at 2.95 and 1 at 3.13 Å) and 6 Sr at 3.36 to 3.65 Å", "In2": "1 Cu at 2.78 Å, 3 In (2 at 2.95 and 1 at 3.14 Å) and 6 Sr at 3.34 to 3.88 Å", "In3": "2 Cu at 2.75 Å (124° apart), 2 In at 3.13 and 3.14 Å and 6 Sr at 3.45 to 3.63 Å"}, "lowest_mixture_of_other_formulas": [{"formula": "SrIn2", "space_group": "P6_3/mmc", "share_of_atoms": 0.538, "formation_energy_eV_per_atom": -0.621, "structure_is_from": "the Materials Project"}, {"formula": "SrIn", "space_group": "Fdd2", "share_of_atoms": 0.282, "formation_energy_eV_per_atom": -0.564, "structure_is_from": "the Materials Project"}, {"formula": "SrCu13", "space_group": "Fm-3c", "share_of_atoms": 0.179, "formation_energy_eV_per_atom": -0.031, "structure_is_by_analogy": true}], "energy_above_that_mixture_meV_per_atom": 50}, "structure": {"cell": {"a": 11.567, "b": 4.854, "c": 7.961, "beta": 132.49}, "sites": [["Sr", "2a", 0, 0, 0], ["Sr", "2a", 0.0992, 0, 0.5945], ["Cu", "2a", 0.381, 0, 0.5647], ["In", "2a", 0.3837, 0, 0.2056], ["In", "2a", 0.6889, 0, 0.9803], ["In", "2a", 0.7297, 0, 0.4128]], "relaxed_in": "r²SCAN", "before_relaxation": {"source": "a calculated one, made by putting other elements into a structure from the Materials Project or the Crystallography Open Database and relaxing it with the learned potential PET-OMat", "space_group": "Cm", "cell": {"a": 11.566, "b": 4.912, "c": 8.029, "beta": 132.27}, "sites": [["Sr", "2a", 0, 0, 0], ["Sr", "2a", 0.1073, 0, 0.6044], ["Cu", "2a", 0.3849, 0, 0.571], ["In", "2a", 0.3883, 0, 0.2112], ["In", "2a", 0.6925, 0, 0.9871], ["In", "2a", 0.733, 0, 0.4154]]}}, "notes_on_the_results": {"notes": ["The relaxed crystal is itself among the listed phases, one from Alexandria.", "No moments survive from a start with parallel spins."]}, "run_times": {"relaxation_and_ground_state": ["The learned potential PET-MAD, first guess at the structure, which DFT may not use (6 atoms): 10 s on 4 vCPUs (Intel Xeon).", "r²SCAN single point, 4 runs (6 atoms): from 13 s (180 k-points, light settings) to 33 s (560 k-points) on 4 vCPUs (AMD EPYC), summing to 94 s.", "r²SCAN relaxation, 2 runs (6 atoms, 5 steps): 14 s (256 k-points) and 22 s (560 k-points) on 16 vCPUs (AMD EPYC).", "r²SCAN single point with band energies (6 atoms, 288 k-points, bands at 368 k-points): 20 s on 16 vCPUs (AMD EPYC).", "Together these used 22 vCPU-minutes."]}}